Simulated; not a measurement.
{"formula": "BaSrPtAg", "space_group": "Amm2", "property": "electric field gradients and quadrupole couplings", "method": {"name": "r²SCAN", "program": "dft", "known_error": "These runs use's own PAW data, which differ from the ground state's."}, "notes": ["The gradients are for atoms at rest. Vzz is the tensor's principal value of largest size. A coupling is the size of eQVzz/h, for the isotope's tabulated quadrupole moment Q (Stone, IAEA, INDC(NDS)-0833, 2021).", "Spin–orbit coupling is left out, which can move the gradients at and beside Pt. In our tests it moved some heavy elements' by next to nothing, and Bi's in Bi₂Se₃ by over half.", "We haven't compared a gradient at Pt with measurement, so the known error doesn't cover it."], "caution": "Some of these results are doubtful; see the notes after them.", "values": {"sites": {"Ba": {"Vzz_1e21_V_per_m2": 2.66, "asymmetry": 0.62, "isotope": "137Ba", "quadrupole_coupling_size_MHz": 15.2, "highest_NQR_line_MHz": 8.06}, "Sr": {"Vzz_1e21_V_per_m2": 3.21, "asymmetry": 0.65, "isotope": "87Sr", "quadrupole_coupling_size_MHz": 23.7, "highest_NQR_line_MHz": 3.8}, "Pt": {"Vzz_1e21_V_per_m2": -13.3, "asymmetry": 0.24, "Vzz_axis": "along a"}, "Ag": {"Vzz_1e21_V_per_m2": 9.53, "asymmetry": 0.06}}}, "structure": {"cell": {"a": 4.707, "b": 4.418, "c": 11.714}, "sites": [["Ba", "2a", 0, 0, 0], ["Sr", "2b", 0.5, 0, 0.2794], ["Pt", "2a", 0, 0, 0.719], ["Ag", "2b", 0.5, 0, 0.5795]], "relaxed_in": "r²SCAN", "starting_structure": "a calculated one from the Alexandria database"}, "ground_state": {"method": "r²SCAN", "program": "dft", "energy_above_hull_meV_per_atom": 42, "magnetic_order": "none"}, "notes_on_the_results": {"notes": ["By Löwdin's projections in the DFT code, Pt's d orbitals hold 9.27 electrons, and dxy + dx²−y² − (dxz + dyz)/2 − dz² is +0.01, with z along the axis of Vzz. These counts move charge from anions to cations, so they compare only between sites with like neighbours, and to about 0.03 electron. A positive imbalance makes Vzz more positive, but uneven p orbitals, which aren't counted, often outweigh it.", "The gradient at Pt is what is left of large parts that cancel.", "At Ba, Sr and Ag, a coarser mesh of k-points may change the gradient by up to a quarter, or by 0.04 × 10²¹ V/m² where it is small."]}, "run_times": {"this_property": ["r²SCAN single point with electric field gradients (4 atoms, 8,400 k-points): 5.9 min on 4 vCPUs (Intel Xeon).", "r²SCAN single point with electric field gradients on a coarser k-mesh as a check (4 atoms, 3,234 k-points): 69 s on 4 vCPUs (Intel Xeon).", "r²SCAN single point (4 atoms, 1,728 k-points): 49 s on 4 vCPUs (AMD EPYC).", "Together these used 31 vCPU-minutes."]}}